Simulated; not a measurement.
{"formula": "Sr3CaPtO6", "space_group": "R-3c", "property": "large polarons", "method": {"name": "r²SCAN, by Fröhlich's model and Feynman's solution of it, from the band masses, the Born charges and the vibrations at Γ", "program": "dft", "known_error": "In our tests on six simple semiconductors and halides, the electrons' coupling lay within 20% of the value that follows from measurements in five (listed by Devreese, arXiv:cond-mat/0004497) and was half of it in CuCl (whose measured phonon we took from memory), and holes, edges of d or f bands and compounds of Pb, Bi or Po weren't tested."}, "notes": ["Spin–orbit coupling is left out. Where an edge is made of the levels of Pt, other than s levels, it can change that carrier's mass severalfold, and the other values change with the mass.", "Masses are in electron masses, at the polar phonons' energy from each band edge, and α is the Fröhlich coupling. The model leaves out short-range forces, which can trap a carrier whatever its α.", "Here k is in the reciprocal vectors of the cell that is given.", "The remaining notes are on the crystal's structure and ground state.", "In our tests on compounds of Rh, Ir, Pd, Pt or Au with oxygen or a halogen, the gap in r²SCAN was typically 30 to 50% narrower than HSE06's, which may itself be too wide."], "values": {"electron_frohlich_coupling": null, "electron_polaron_binding_meV": null, "electron_polaron_mass_m_e": null, "hole_frohlich_coupling": 3.58, "hole_polaron_binding_meV": 187, "hole_polaron_mass_m_e": 4.2, "mean_longitudinal_polar_phonon_meV": 50}, "structure": {"cell": {"a": 9.733, "c": 11.504}, "sites": [["Sr", "18e", 0.3652, 0, 0.25], ["Ca", "6a", 0, 0, 0.25], ["Pt", "6b", 0, 0, 0], ["O", "36f", 0.0242, 0.1802, 0.3938]], "relaxed_in": "r²SCAN", "starting_structure": "a guess, made by putting other elements into another crystal's structure, and relaxing or resizing it with learned potentials"}, "ground_state": {"method": "r²SCAN", "program": "dft", "energy_above_hull_meV_per_atom": 0, "magnetic_order": "none"}, "notes_on_the_results": {"notes": ["ε∞ is 4.21 and ε₀ is 12.4, and 1/ε∞ − 1/ε₀, as a mean over directions, is 0.157. The longitudinal polar modes that screen most lie between 24 and 76 meV. One mean stands for them only roughly.", "Electrons, at a point near k = (0.33, 0, 0.58): the conductivity mass is 4.2, and α uses ⟨√m⟩² = 4.9. Summed over the polar modes, α is 5.93, and with a mean phonon of 50 meV the length √(ħ/2mω) is 4.0 Å. The polaron is bound by 329 meV, and its mass is 43. With the band's anisotropy, the coupling adds to the polaron's mass, to first order, as α = 7.35 would in a round band. By direction and band, the masses run from about 2.3 to 18 or more, so one mass stands for them only roughly. The polaron's binding and mass are unsure, since so strongly coupled a carrier may well trap itself and hop, which a large polaron's model doesn't describe. None of these numbers for the electrons counts as a value, since in some directions their band turns back short of the energy at which its mass is fitted, so that the fitted masses jump from one direction to the next, and since in r²SCAN another valley at Γ, or a flat stretch of the band, lies within 0.05 eV of their edge, and the model leaves that out.", "Holes, at Γ: the conductivity mass is 1.8, and α uses ⟨√m⟩² = 1.8. Summed over the polar modes, α is 3.58, and with a mean phonon of 50 meV the length √(ħ/2mω) is 6.6 Å. The polaron is bound by 187 meV, and its mass is 4.2. Another valley at the zone-boundary point k = (0.5, 0.5, 0), 0.12 eV further from the gap, is left out.", "Each band within 0.12 eV of an edge is calculated out to 0.4 Å⁻¹ from it, and interpolated smoothly between the calculated directions. The conductivity mass is from the carriers' mean squared speed in those bands, by Boltzmann's weights. Their kT is set to two fifths of the phonons' energy, so that a parabolic band's current would be carried at that energy.", "For the coupling and the range of masses, a band is taken as a parabola in each direction, which understates α and the polaron's mass where it flattens further out. Where it doesn't reach the phonons' energy, the parabola is fitted where it comes nearest to that, and is rough. In the coupling, a split-off band counts by its Boltzmann factor at 300 K, or is left out if it's over 0.04 eV away and flat in some direction. A polaron's mass is the conductivity mass times the factor that Feynman's whole solution gives for the ellipsoid that best fits its band."]}, "run_times": {"this_property": ["r²SCAN DFPT Γ-point phonons, permittivity and Born charges with their ground state (22 atoms, 54 k-points, further k-points of its own for the field's response): 50 s on 16 vCPUs (AMD EPYC).", "r²SCAN single point with band energies, 2 runs (22 atoms, 32 k-points): 12 s (bands at 56 k-points) and 14 s (bands at 197 k-points) on 16 vCPUs (AMD EPYC).", "r²SCAN single point with band energies, 6 runs (22 atoms, 32 k-points): from 10 s (bands at 6 k-points) to 27 s (bands at 25 k-points) on 4 vCPUs (AMD EPYC), summing to 86 s.", "Together these used 26 vCPU-minutes."]}}